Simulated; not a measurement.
{"material": "amorphous SiO₂/largely crystalline HfO₂ with an oxide layer of 75% P and 25% Po", "family": "dipole layers between amorphous silica and largely crystalline hafnia", "design": {"dopant": "P", "codopant": "Po", "share": 25}, "added_cations_1e14_per_cm2": {"P": 5.44, "Po": 1.81}, "method": "Learned potentials made this structure. NEP89 quenched the two films, and PET-MAD relaxed them, and then, with every mass set to 25 u, melted the middle of the stack at 5000 K, held it at 3200 K for 4.5 ps, cooled it to 1400 K in 9 ps and then to 100 K, and relaxed it. r²SCAN at 500 eV (PAW, Γ point, dipole correction) then relaxed it for up to 12 steps, towards 0.12 eV/Å. Atoms tagged 0 stayed where the potentials put them, and those tagged 2 moved as one body. The undoped stacks' and crystalline oxides' values were calculated beforehand in the DFT code, with the same PAW files. A threshold shift is the vacuum step of a blank, which is the same stack with a layer of HfO₂, less this stack's. In trials with P alone, no chain of bonds joined the silica to the hafnia in 3 of 16 cells. The shift of such a cell is that of two separate faces with the oxide between them, and not of a bonded gate stack.", "check_against_measurements": "This method missed its check: for six elements, differences between mean shifts were 0.32 V off, where 0.25 was allowed and predicting no change gives 0.44. That supports a large change's direction, and not its size. The other quantities are unchecked. No measured shift was compared for P. No measured shift was compared for Po.", "limits": "There is no silicon channel, gate metal or fixed charge, and the layer was put at the interface by hand. The potentials have no explicit long-range electrostatics. PET-MAD's energies favour large dipoles more than r²SCAN's do, so it probably exaggerates differences between layers. The slab's free faces can set its gap. The melt's height is fixed by an assumed volume for each oxide, which the added thickness mostly repeats.", "note": "This is one small glass. Its step scatters from glass to glass by 0.6 to 1.2 V, depending on the layer, so only the mean of many is a prediction. A state's shares are as the DFT code divides it among the atoms, and another division would give other shares.", "zero_of_the_shifts": "The blank only adds HfO₂ to HfO₂, which should shift nothing, yet its vacuum step lies 0.26 ± 0.05 V from that of the stack with no layer, for an unknown cause. So the zero of these shifts is unsure by about that much, and those from the blank were mostly more negative than the measured ones.", "threshold_shift_of_all_cells_V": {"mean": -1.216, "standard_error": 0.086, "cells": 121, "mean_from_the_stack_with_no_layer": -0.967}, "r2SCAN": {"vacuum_step_hafnia_less_silica_eV": -1.411, "slab_gap_eV": 2.136, "highest_filled_state_shares": {"O": 0.95, "Si": 0.01, "Hf": 0.0, "P": 0.04, "Po": 0.0}, "lowest_empty_state_shares": {"O": 0.48, "Si": 0.0, "Hf": 0.06, "P": 0.01, "Po": 0.46}, "threshold_shift_V": -0.494, "largest_force_left_eV_per_angstrom": 0.433, "dopants": {"P": {"effective_coordination_number": 3.91, "oxygen_bond_angstrom": 1.537, "share_of_its_oxygens_on_Si": 0.14, "share_of_its_oxygens_on_Hf": 0.64}, "Po": {"effective_coordination_number": 3.59, "oxygen_bond_angstrom": 2.084, "share_of_its_oxygens_on_Si": 0.38, "share_of_its_oxygens_on_Hf": 0.5}}, "Si_O_Si_bridges": 43, "oxygens_on_one_Si": 10, "O_O_bonds": 0}, "structure_from_the_learned_potentials": {"cell_angstrom": [10.5, 10.5, 30.0], "elements": "O O O O O Si O Si O O O O Si O Si O Si O Si O O O O Si O Si Si Si O Si O O O Si O Si Si O Si Si O O Si O O Si O Si O O O O O O O Si Si O O O O Si O O O O O O Si O O Si O Hf O O O O Hf Hf O O Hf O O Hf O O Hf O Hf O O O O O Hf O Hf O O O O O O O Hf O O O Hf Hf Hf O O Hf O Hf Hf O O O Hf Hf Hf O O O O O O Hf Hf Hf O O Hf O O O O O O Hf O O P P P O Po O O O O P O O O O O O O P O O O P Po O O", "tags": "000101110101011001100000000101101110000000101101110011000101111110111101122221211211221121212222121122221221211221121212221111222112111211111212111111111111111111111111111", "positions_angstrom": [[1.98, 3.914, 7.873], [7.871, 2.614, 7.99], [5.545, 5.747, 6.495], [4.946, 8.004, 10.254], [4.013, 0.08, 5.914], [5.336, 1.371, 12.51], [3.392, 5.575, 9.87], [1.326, 4.334, 13.202], [9.98, 6.447, 5.113], [1.676, 2.911, 12.502], [4.756, 4.007, 8.262], [5.637, 5.233, 17.809], [0.583, 4.335, 8.602], [7.222, 9.361, 9.909], [3.546, 8.365, 10.991], [0.914, 9.46, 8.852], [7.845, 2.907, 6.376], [3.756, 1.322, 12.195], [2.053, 0.017, 9.465], [8.814, 4.104, 5.854], [8.344, 1.584, 5.54], [6.611, 7.559, 8.172], [1.002, 4.284, 5.459], [5.262, 9.753, 6.531], [1.362, 9.98, 6.338], [8.335, 0.04, 6.062], [10.143, 5.045, 5.953], [2.594, 2.13, 11.415], [5.351, 8.254, 5.907], [6.833, 3.952, 11.402], [4.02, 9.265, 16.512], [2.798, 0.661, 8.166], [10.24, 4.642, 13.26], [7.637, 0.035, 10.981], [8.899, 4.147, 15.429], [9.176, 7.733, 5.751], [5.084, 4.227, 6.693], [10.095, 8.07, 7.048], [2.203, 3.553, 6.285], [0.196, 9.522, 7.403], [6.27, 3.27, 6.125], [4.989, 9.603, 8.118], [5.942, 1.861, 15.395], [9.394, 0.018, 7.318], [8.488, 1.122, 10.097], [4.316, 4.279, 9.764], [2.123, 1.965, 5.98], [2.063, 5.897, 10.722], [5.768, 7.676, 14.257], [5.697, 4.618, 10.5], [6.756, 10.362, 6.402], [8.835, 9.25, 5.134], [2.199, 7.502, 10.769], [6.143, 0.356, 11.549], [10.26, 2.956, 8.775], [2.582, 0.539, 6.567], [6.294, 7.138, 6.624], [3.136, 9.784, 10.401], [7.734, 7.048, 5.943], [3.446, 3.095, 10.424], [8.124, 3.601, 10.466], [9.488, 5.361, 14.528], [8.266, 6.433, 14.313], [2.024, 5.438, 12.261], [1.608, 1.225, 10.474], [10.331, 5.324, 7.556], [7.267, 5.002, 12.547], [0.82, 5.183, 9.957], [8.73, 2.556, 9.359], [6.105, 2.765, 12.223], [3.7, 4.014, 5.876], [5.938, 8.68, 9.149], [1.191, 5.199, 17.188], [1.871, 7.316, 23.36], [5.369, 0.633, 24.887], [0.121, 0.946, 23.061], [5.368, 3.44, 24.825], [5.162, 8.509, 19.125], [8.872, 2.066, 23.354], [2.141, 1.16, 19.638], [9.088, 0.133, 16.947], [1.869, 0.633, 24.882], [8.792, 0.974, 19.224], [3.684, 6.976, 17.49], [5.372, 8.693, 24.833], [5.372, 7.317, 23.364], [8.286, 4.95, 20.424], [0.844, 7.8, 19.046], [3.622, 9.981, 24.459], [1.846, 7.512, 21.257], [0.123, 9.983, 24.457], [8.517, 2.025, 20.926], [3.62, 0.947, 23.067], [8.871, 5.88, 24.884], [5.366, 5.879, 24.887], [7.125, 8.725, 22.882], [9.32, 2.246, 16.051], [0.121, 6.199, 23.065], [0.134, 7.055, 16.999], [5.233, 7.53, 21.255], [1.869, 5.879, 24.88], [3.62, 6.2, 23.064], [1.867, 3.44, 24.82], [7.12, 6.201, 23.072], [0.862, 2.843, 16.273], [3.614, 3.469, 22.87], [0.118, 4.729, 24.449], [2.032, 10.125, 21.035], [0.12, 8.72, 22.879], [6.476, 2.752, 18.827], [5.361, 10.131, 17.828], [3.617, 4.73, 24.451], [5.37, 2.065, 23.358], [3.52, 2.717, 19.043], [7.002, 10.406, 19.074], [7.122, 9.983, 24.463], [3.673, 0.008, 19.109], [1.87, 2.065, 23.351], [5.061, 6.418, 19.222], [1.874, 8.691, 24.828], [8.869, 3.441, 24.823], [0.116, 3.471, 22.866], [3.832, 3.625, 20.808], [6.993, 3.356, 20.612], [0.274, 9.113, 20.684], [3.34, 7.432, 14.941], [7.119, 3.474, 22.872], [7.121, 0.95, 23.073], [8.872, 8.692, 24.836], [5.42, 10.186, 21.311], [0.285, 0.325, 19.366], [7.119, 4.73, 24.456], [6.873, 9.037, 20.653], [3.899, 9.169, 20.812], [8.852, 9.676, 20.674], [8.876, 0.634, 24.884], [4.989, 3.377, 17.581], [2.085, 2.408, 21.161], [5.309, 2.38, 21.292], [9.38, 7.127, 20.911], [5.129, 1.346, 16.754], [3.629, 8.723, 22.877], [7.489, 1.692, 15.594], [8.872, 7.319, 23.365], [5.464, 4.851, 20.515], [5.429, 1.067, 14.089], [8.342, 9.482, 16.258], [1.764, 4.066, 16.261], [3.22, 7.983, 16.47], [8.537, 10.28, 12.325], [1.19, 6.008, 20.041], [0.171, 9.427, 13.371], [5.577, 3.437, 15.548], [3.173, 5.539, 19.875], [8.464, 9.546, 14.697], [8.557, 6.311, 19.837], [1.914, 4.488, 14.737], [3.868, 8.34, 12.638], [9.705, 1.153, 14.211], [9.22, 2.433, 18.026], [9.01, 8.197, 16.762], [4.456, 5.921, 13.245], [7.264, 7.117, 19.574], [9.496, 10.258, 13.62], [3.16, 3.79, 16.721], [1.716, 8.228, 16.562], [9.423, 6.146, 18.582], [4.354, 7.362, 13.739], [6.456, 5.53, 14.355], [6.853, 9.429, 16.572], [0.036, 6.356, 15.218]]}, "structure_after_r2SCAN": {"cell_angstrom": [10.5, 10.5, 30.0], "elements": "O O O O O Si O Si O O O O Si O Si O Si O Si O O O O Si O Si Si Si O Si O O O Si O Si Si O Si Si O O Si O O Si O Si O O O O O O O Si Si O O O O Si O O O O O O Si O O Si O Hf O O O O Hf Hf O O Hf O O Hf O O Hf O Hf O O O O O Hf O Hf O O O O O O O Hf O O O Hf Hf Hf O O Hf O Hf Hf O O O Hf Hf Hf O O O O O O Hf Hf Hf O O Hf O O O O O O Hf O O P P P O Po O O O O P O O O O O O O P O O O P Po O O", "tags": "000101110101011001100000000101101110000000101101110011000101111110111101122221211211221121212222121122221221211221121212221111222112111211111212111111111111111111111111111", "positions_angstrom": [[1.98, 3.914, 7.873], [7.871, 2.614, 7.99], [5.545, 5.747, 6.495], [4.97, 8.023, 10.234], [4.013, 0.08, 5.914], [5.408, 1.363, 12.312], [3.427, 5.615, 9.786], [1.389, 4.341, 13.01], [9.98, 6.447, 5.113], [1.72, 2.901, 12.387], [4.756, 4.007, 8.262], [5.985, 5.206, 17.246], [0.583, 4.335, 8.602], [7.302, 9.31, 9.836], [3.551, 8.386, 10.921], [0.914, 9.46, 8.852], [7.845, 2.907, 6.376], [3.806, 1.302, 12.152], [2.048, 0.017, 9.45], [8.814, 4.104, 5.854], [8.344, 1.584, 5.54], [6.611, 7.559, 8.172], [1.002, 4.284, 5.459], [5.262, 9.753, 6.531], [1.362, 9.98, 6.338], [8.335, 0.04, 6.062], [10.143, 5.045, 5.953], [2.666, 2.126, 11.34], [5.351, 8.254, 5.907], [6.869, 3.996, 11.354], [4.375, 9.136, 16.136], [2.798, 0.661, 8.166], [10.304, 4.658, 13.005], [7.702, 0.032, 10.837], [9.465, 4.012, 15.331], [9.176, 7.733, 5.751], [5.084, 4.227, 6.693], [10.095, 8.07, 7.048], [2.203, 3.553, 6.285], [0.196, 9.522, 7.403], [6.27, 3.27, 6.125], [4.989, 9.603, 8.118], [6.392, 1.734, 15.033], [9.394, 0.018, 7.318], [8.604, 1.088, 9.997], [4.377, 4.335, 9.756], [2.123, 1.965, 5.98], [2.1, 5.937, 10.632], [5.914, 7.671, 13.985], [5.773, 4.727, 10.448], [6.756, 10.362, 6.402], [8.835, 9.25, 5.134], [2.204, 7.54, 10.655], [6.179, 0.459, 11.23], [10.26, 2.956, 8.775], [2.582, 0.539, 6.567], [6.294, 7.138, 6.624], [3.162, 9.819, 10.375], [7.734, 7.048, 5.943], [3.546, 3.132, 10.429], [8.15, 3.57, 10.452], [9.68, 5.294, 14.379], [8.354, 6.229, 14.474], [2.14, 5.471, 12.164], [1.642, 1.261, 10.418], [10.331, 5.324, 7.556], [7.365, 4.955, 12.554], [0.84, 5.193, 9.942], [8.756, 2.553, 9.329], [6.065, 2.822, 12.121], [3.7, 4.014, 5.876], [5.96, 8.688, 9.126], [1.523, 5.123, 16.947], [2.299, 7.111, 22.872], [5.797, 0.428, 24.4], [0.549, 0.742, 22.573], [5.796, 3.236, 24.338], [5.645, 8.37, 18.664], [9.3, 1.861, 22.867], [2.544, 0.975, 19.145], [9.487, 0.016, 16.591], [2.297, 0.429, 24.395], [9.233, 0.761, 18.813], [3.86, 6.973, 17.323], [5.8, 8.489, 24.346], [5.8, 7.112, 22.876], [8.709, 4.781, 20.044], [1.226, 7.608, 18.633], [4.05, 9.777, 23.971], [2.262, 7.298, 20.778], [0.55, 9.779, 23.969], [8.931, 1.842, 20.489], [4.048, 0.743, 22.58], [9.299, 5.676, 24.397], [5.794, 5.675, 24.399], [7.553, 8.52, 22.394], [9.792, 2.109, 15.762], [0.548, 5.995, 22.577], [0.451, 6.987, 16.669], [5.626, 7.341, 20.766], [2.297, 5.675, 24.393], [4.048, 5.996, 22.577], [2.295, 3.236, 24.332], [7.548, 5.996, 22.584], [1.388, 2.656, 16.2], [4.042, 3.265, 22.382], [0.546, 4.525, 23.962], [2.452, 9.94, 20.559], [0.548, 8.516, 22.391], [6.924, 2.69, 18.33], [5.773, 10.003, 17.401], [4.045, 4.525, 23.963], [5.797, 1.861, 22.87], [3.939, 2.547, 18.551], [7.411, 10.274, 18.636], [7.55, 9.778, 23.975], [4.112, -0.146, 18.67], [2.297, 1.86, 22.864], [5.436, 6.285, 18.77], [2.302, 8.487, 24.341], [9.297, 3.237, 24.336], [0.544, 3.266, 22.379], [4.247, 3.43, 20.338], [7.428, 3.181, 20.15], [0.7, 8.916, 20.25], [3.581, 7.181, 14.787], [7.547, 3.27, 22.384], [7.549, 0.746, 22.586], [9.3, 8.488, 24.349], [5.847, 9.996, 20.862], [0.71, 0.105, 18.901], [7.547, 4.526, 23.968], [7.296, 8.858, 20.189], [4.32, 9.002, 20.352], [9.276, 9.499, 20.224], [9.303, 0.43, 24.397], [5.397, 3.284, 17.185], [2.508, 2.212, 20.667], [5.739, 2.202, 20.792], [9.772, 6.964, 20.492], [5.568, 1.277, 16.4], [4.057, 8.519, 22.39], [7.943, 1.606, 15.197], [9.3, 7.115, 22.877], [5.863, 4.66, 19.964], [5.744, 0.907, 13.82], [8.749, 9.355, 15.909], [2.118, 3.984, 16.032], [3.477, 7.922, 16.206], [8.501, 10.333, 12.255], [1.602, 5.808, 19.563], [0.368, 9.452, 12.539], [6.023, 3.329, 15.131], [3.548, 5.323, 19.42], [9.108, 9.278, 14.397], [8.954, 6.135, 19.436], [1.991, 4.405, 14.534], [3.868, 8.324, 12.559], [10.149, 0.999, 13.922], [9.656, 2.295, 17.714], [9.293, 8.101, 16.602], [4.626, 5.888, 12.944], [7.662, 6.923, 19.151], [9.796, 10.195, 13.208], [3.593, 3.897, 16.304], [1.988, 8.267, 16.25], [9.808, 5.962, 18.183], [4.516, 7.289, 13.505], [6.498, 5.472, 14.308], [7.238, 9.395, 16.062], [0.284, 6.366, 14.873]]}, "run_times": ["melt and quench of 2 cells with the learned potential PET-MAD, 64 runs (171 atoms): 2,550 to 6,141 s each on 4 vCPUs (AMD EPYC, Intel Xeon).", "r²SCAN relaxation, 126 runs (171 atoms): 370 to 3,231 s each on 16 vCPUs (AMD EPYC, Intel Xeon).", "HSE06 single point, 4 runs (171 atoms): 713 to 1,000 s each on 16 vCPUs (AMD EPYC)."]}